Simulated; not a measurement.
{"formula": "Nb2RuPtSn2", "space_group": "I-42d", "property": "lattice thermal conductivity", "of": {"temperature_K": 300}, "method": {"name": "the phonons' Boltzmann equation with three-phonon, four-phonon and isotope scattering, and wave-like tunnelling between branches, on forces from r²SCAN", "program": "The DFT code, phono3py 4.13 and FourPhonon 1.3, with our own scripts for the force constants", "known_error": "In our test of r²SCAN near 300 K on 44 crystals that are bonded in three dimensions, it lay typically 13% above single crystals' measured values and 50% above polycrystals', and one in ten was off by a factor of 2."}, "notes": ["The conductivity is a mean over directions, for the perfect lattice as it is at 0 K, whether or not that survives to this temperature.", "The force constants were fitted to the forces in 118 randomly displaced supercells, with Born charges found by perturbation theory with r²SCAN.", "The strongest bonds set the cubic forces' share, which says little of a loosely held atom.", "The carriers' medians are weighted by the heat that each mode carries, and that of the free path needn't be the product of the other two. These medians follow whichever modes still carry the heat, so more scattering can raise them.", "Branches are counted from the lowest at each wavevector.", "The phonons' mesh has 810 wavevectors, and a listed mode's share of the heat is that of all its equivalent wavevectors together. The modes nearest Γ also stand for the longer waves that the mesh misses, so their shares, and those of the lowest frequencies, depend on the mesh.", "Tunnelling between branches is in the conductivity, and is left out of the shares of the heat and of the medians.", "The crystal is taken as perfectly ordered, and any mixing of its elements on one kind of site, as in a solid solution, would usually lower the conductivity, and greatly if their masses differ widely.", "Wavevectors q are in the reciprocal axes of the conventional cell.", "The values leave out spin–orbit coupling.", "The remaining notes are on the crystal's structure and ground state.", "In an intermetallic compound, boride, carbide or silicide of a transition metal, the gap in r²SCAN can be too wide as well as too narrow."], "values": {"conductivity_W_per_m_K": 12, "conductivity_by_axis_W_per_m_K": {"a": 12, "b": 12, "c": 12}, "isotopically_pure_conductivity_W_per_m_K": 12, "conductivity_in_100_nm_grains_W_per_m_K": 5.9, "conductivity_by_axis_within_one_100_nm_grain_W_per_m_K": {"a": 6.0, "b": 6.0, "c": 5.8}, "frequency_below_which_heat_is_carried_in_100_nm_grains_cm-1": {"50%": 71, "90%": 175}, "percent_of_heat_by_the_lowest_three_branches_in_100_nm_grains": 63, "lattice_thermal_diffusivity_mm2_per_s": 5.9, "isochoric_heat_capacity_MJ_per_m3_K": 1.96, "heat_carriers": {"median_free_path_nm": 100, "median_speed_km_per_s": 2.5, "median_lifetime_ps": 35, "percent_of_heat_capacity_that_carries_half_the_heat": 1.0}, "frequency_below_which_heat_is_carried_cm-1": {"50%": 54, "90%": 136}, "percent_of_heat_by_frequency_cm-1": {"0 to 20": 7, "20 to 40": 24, "40 to 60": 25, "60 to 80": 19, "80 to 100": 8, "100 to 120": 4, "120 to 140": 4, "140 to 160": 2, "160 to 180": 3, "over 180": 5}, "percent_of_heat_by_branch": {"1": 27, "2": 24, "3": 29, "4": 2, "5": 1, "6": 1, "7 to 36": 17}, "modes_that_carry_the_most_heat": [{"branch": 3, "at": "q = (1/9, 0, 0)", "equivalent_wavevectors": 4, "frequency_cm-1": 30, "speed_km_per_s": 5.0, "lifetime_ps": 130, "percent_of_heat": 4.7}, {"branch": 3, "at": "q = (1/9, 0, 1/5)", "equivalent_wavevectors": 8, "frequency_cm-1": 41, "speed_km_per_s": 5.0, "lifetime_ps": 64, "percent_of_heat": 3.7}, {"branch": 3, "at": "q = (0, 0, 1/5)", "equivalent_wavevectors": 2, "frequency_cm-1": 27, "speed_km_per_s": 5.0, "lifetime_ps": 160, "percent_of_heat": 2.6}, {"branch": 3, "at": "q = (1/9, 1/9, 1/5)", "equivalent_wavevectors": 8, "frequency_cm-1": 51, "speed_km_per_s": 4.9, "lifetime_ps": 48, "percent_of_heat": 2.4}, {"branch": 1, "at": "q = (1/9, 0, 0)", "equivalent_wavevectors": 4, "frequency_cm-1": 16, "speed_km_per_s": 2.7, "lifetime_ps": 230, "percent_of_heat": 2.4}, {"branch": 2, "at": "q = (1/9, 0, 0)", "equivalent_wavevectors": 4, "frequency_cm-1": 16, "speed_km_per_s": 2.6, "lifetime_ps": 210, "percent_of_heat": 2.1}, {"branch": 2, "at": "q = (1/9, 0, 1/5)", "equivalent_wavevectors": 8, "frequency_cm-1": 22, "speed_km_per_s": 2.7, "lifetime_ps": 120, "percent_of_heat": 2.0}, {"branch": 3, "at": "q = (1/9, 1/9, 0)", "equivalent_wavevectors": 4, "frequency_cm-1": 43, "speed_km_per_s": 4.9, "lifetime_ps": 65, "percent_of_heat": 1.9}], "heat_capacity_weighted_anharmonic_linewidth_percent_of_frequency": 0.46, "cubic_forces_at_classical_thermal_displacements_percent_of_harmonic": 13, "four_phonon_percent_of_heat_carrying_phonons_scattering": 3, "tunnelling_percent_of_conductivity": 2}, "structure": {"cell": {"a": 6.215, "c": 12.394}, "sites": [["Nb", "8d", 0.241, 0.25, 0.125], ["Ru", "4a", 0, 0, 0], ["Pt", "4b", 0, 0, 0.5], ["Sn", "8d", 0.7531, 0.25, 0.125]], "relaxed_in": "r²SCAN", "starting_structure": "a calculated one from the Open Quantum Materials Database"}, "ground_state": {"method": "r²SCAN", "program": "dft", "energy_above_hull_meV_per_atom": 0, "magnetic_order": "none"}, "notes_on_the_results": {"notes": ["The conductivity would be 3% higher without four-phonon scattering, and unchanged in the relaxation-time approximation.", "Our own correction for the longest sound waves, which phono3py's mesh samples poorly, gives 12% of the conductivity.", "The grains' walls are taken to scatter every phonon. The conductivity in grains includes 0.20 W/(m K) of tunnelling, which was calculated again with the walls' scattering added to the modes' widths. The values by axis within one grain include tunnelling.", "By the fitted force constants, the lowest optical mode at Γ is 96 cm⁻¹, moving the atoms mostly perpendicular to c, with 44% of its kinetic energy on Pt and 43% on Sn; and the lowest mode of the waves that double the cell, at the zone-boundary point q = (0, 0, 1), is 65 cm⁻¹, moving the atoms mostly perpendicular to c, with 37% of its kinetic energy on Sn, 32% on Pt, 18% on Nb and 12% on Ru. A mode can be low because its atoms are heavy, so these shares needn't show which atom is held most loosely.", "A separate calculation of its harmonic spectrum, by frozen waves, found no imaginary mode at its own wavevectors."]}, "run_times": {"this_property": ["Drawing of randomly displaced supercells: 2 s on 4 vCPUs (AMD EPYC).", "r²SCAN single point, 112 runs: from 11 s (36 atoms, 12 k-points) to 38 s (60 atoms, 9 k-points) on 16 vCPUs (AMD EPYC), summing to 39 min.", "r²SCAN single point, 10 runs (36 atoms, 9 k-points): 27 to 59 s each on 4 vCPUs (AMD EPYC), summing to 6.3 min.", "r²SCAN DFPT permittivity and Born charges with their ground state (12 atoms, 144 k-points, 9×9×9 k-mesh for the density and further k-points of its own for the field's response): 1.9 min on 16 vCPUs (AMD EPYC).", "phono3py and FourPhonon, phonon Boltzmann transport with three-phonon scattering and randomly sampled four-phonon processes, after a fit of force constants to given forces (12 atoms, 810 three-phonon q-points): 3.6 min on 16 vCPUs (AMD EPYC).", "Together these used 12 vCPU-hours."]}}